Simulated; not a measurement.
{"material": "amorphous Ta₀.₈La₀.₂O₂.₃ on GaN", "family": "amorphous insulators on GaN and silicon carbide", "design": {"channel": "GaN", "host": "Ta", "guest": "La", "share": 0.2, "nitrogen": 0}, "what": "one periodic stack of amorphous Ta₀.₈La₀.₂O₂.₃ and GaN(0001), with two interfaces", "formula": "Ga120La6Ta24H18N120O78", "method": "Quenched from the melt with the learned potential PET-MAD, and partly relaxed in r²SCAN with the channel's inner planes held. The barriers use this stack's line-up, HSE06 edges for the channel, and dielectric-dependent PBE0 edges for the vibrating glass. The channel is two mirrored halves, whose backs are capped with hydrogen and face each other across a gap.", "check_against_measurements": {"summary": "Barriers for holes were compared with 18 photoemission values from three groups, mostly of simple oxides on GaN. A change of insulator within one group's values was 0.63 eV off, against 1.03 eV for predicting no change, but among the metal oxides alone it was hardly better than predicting no change. Barriers for electrons failed the same check (1.6 eV off, no better than no change), and oxynitrides, the interface's own dipole and the other properties are unchecked.", "properties": {"barrier for holes": {"bar": "missed, with an error in a change of 0.63 eV, where 0.5 was allowed and predicting no change gives 1.03", "least_change_taken_as_resolved": "0.65 eV"}}, "failed": {"barrier for electrons": "an error in a change of 1.63 eV, against a bar of 0.50 and 1.60 for predicting no change"}}, "known_limit": "Against 12 measured cases on GaN and SiC, ten of this method's conduction edges were within about 0.8 eV, as often high as low. MgO's was about 3 eV too low, and that of an oxide of Al and Ti 1.5 eV too high. So a change in the barrier for electrons between insulators was no better than predicting none.", "caveats": ["By our own rule, a cell is partly crystallised if its cations' strongest Bragg peak is over half a perfect crystal's. Glassy ones have 0.15 to 0.4 of it, and some lie between.", "The hybrid's gaps of these glasses can miss those of real films by about 2 eV either way. Silica's is 9.9 eV against a measured 8.9 (Afanas'ev and Stesmans, 2000), and MgO's barriers on GaN are 2.3 eV for holes and 0.1 for electrons, against a measured 1.2 and 2.8 (Supardan and colleagues, 2019)."], "against_photoemission": "This very pair wasn't compared. In the check's Ta₂O₅ on GaN, the insulator's conduction edge over the channel's valence edge is 0.78 eV above one group's measured value, and the barrier for holes is 0.44 eV above one group's measured value. This design may miss by another amount.", "quench_ps": 13.8, "partly_crystallised": false, "strongest_bragg_peak_of_the_cations": 0.239, "barriers_ev": {"electrons": 1.504, "holes": 1.032}, "r2scan_gap_at_one_k_point_ev": 2.201, "largest_force_left_ev_angstrom": 0.631, "structure_from_learned_potential": {"lattice_angstrom": [[9.567, 5.524, 0.0], [-9.567, 5.524, 0.0], [0.0, 0.0, 46.013]], "sites_fractional": [["Ga", 0.0004, 0.5032, 0.6106], ["Ga", 0.1641, 0.8395, 0.6089], ["Ga", 0.9967, 0.0008, 0.6076], ["Ga", 0.1653, 0.3387, 0.6073], ["Ga", 0.3324, 0.6722, 0.6095], ["Ga", 0.3281, 0.1718, 0.6085], ["Ga", 0.4959, 0.5074, 0.6081], ["Ga", 0.6648, 0.8397, 0.6104], ["Ga", 0.4981, 0.0094, 0.6119], ["Ga", 0.662, 0.337, 0.6108], ["Ga", 0.8295, 0.6693, 0.6091], ["Ga", 0.8373, 0.1709, 0.609], ["N", 0.1649, 0.6722, 0.5963], ["N", 0.332, 0.0058, 0.5958], ["N", 0.1618, 0.1695, 0.5947], ["N", 0.3318, 0.5068, 0.5944], ["N", 0.4982, 0.8417, 0.5973], ["N", 0.4979, 0.3387, 0.5957], ["N", 0.6644, 0.6733, 0.5955], ["N", 0.8306, 0.0015, 0.5946], ["N", 0.6681, 0.1728, 0.5974], ["N", 0.8317, 0.501, 0.5971], ["N", 0.9952, 0.8327, 0.5949], ["N", 0.9995, 0.3392, 0.595], ["Ga", 0.1663, 0.6671, 0.5537], ["Ga", 0.3336, 0.0006, 0.5535], ["Ga", 0.1661, 0.1668, 0.5527], ["Ga", 0.3335, 0.5012, 0.5526], ["Ga", 0.5001, 0.8349, 0.5541], ["Ga", 0.5001, 0.334, 0.5533], ["Ga", 0.6667, 0.6682, 0.5533], ["Ga", 0.8326, 0.9998, 0.5529], ["Ga", 0.6667, 0.1674, 0.5541], ["Ga", 0.8333, 0.4997, 0.5539], ["Ga", 0.9993, 0.8329, 0.5529], ["Ga", 0.9996, 0.3341, 0.553], ["N", 0.0, 0.5, 0.5394], ["N", 0.1667, 0.8333, 0.5394], ["N", 0.0, 0.0, 0.5394], ["N", 0.1667, 0.3333, 0.5394], ["N", 0.3333, 0.6667, 0.5394], ["N", 0.3333, 0.1667, 0.5394], ["N", 0.5, 0.5, 0.5394], ["N", 0.6667, 0.8333, 0.5394], ["N", 0.5, 0.0, 0.5394], ["N", 0.6667, 0.3333, 0.5394], ["N", 0.8333, 0.6667, 0.5394], ["N", 0.8333, 0.1667, 0.5394], ["Ga", 0.0, 0.5, 0.4969], ["Ga", 0.1667, 0.8333, 0.4969], ["Ga", 0.0, 0.0, 0.4969], ["Ga", 0.1667, 0.3333, 0.4969], ["Ga", 0.3333, 0.6667, 0.4969], ["Ga", 0.3333, 0.1667, 0.4969], ["Ga", 0.5, 0.5, 0.4969], ["Ga", 0.6667, 0.8333, 0.4969], ["Ga", 0.5, 0.0, 0.4969], ["Ga", 0.6667, 0.3333, 0.4969], ["Ga", 0.8333, 0.6667, 0.4969], ["Ga", 0.8333, 0.1667, 0.4969], ["N", 0.1667, 0.6667, 0.483], ["N", 0.3333, 1.0, 0.483], ["N", 0.1667, 0.1667, 0.483], ["N", 0.3333, 0.5, 0.483], ["N", 0.5, 0.8333, 0.483], ["N", 0.5, 0.3333, 0.483], ["N", 0.6667, 0.6667, 0.483], ["N", 0.8333, 1.0, 0.483], ["N", 0.6667, 0.1667, 0.483], ["N", 0.8333, 0.5, 0.483], ["N", 0.0, 0.8333, 0.483], ["N", 1.0, 0.3333, 0.483], ["Ga", 0.1667, 0.6667, 0.4404], ["Ga", 0.3333, 1.0, 0.4404], ["Ga", 0.1667, 0.1667, 0.4404], ["Ga", 0.3333, 0.5, 0.4404], ["Ga", 0.5, 0.8333, 0.4404], ["Ga", 0.5, 0.3333, 0.4404], ["Ga", 0.6667, 0.6667, 0.4404], ["Ga", 0.8333, 1.0, 0.4404], ["Ga", 0.6667, 0.1667, 0.4404], ["Ga", 0.8333, 0.5, 0.4404], ["Ga", 0.0, 0.8333, 0.4404], ["Ga", 1.0, 0.3333, 0.4404], ["N", 0.0, 0.5, 0.4265], ["N", 0.1667, 0.8333, 0.4265], ["N", 0.0, 0.0, 0.4265], ["N", 0.1667, 0.3333, 0.4265], ["N", 0.3333, 0.6667, 0.4265], ["N", 0.3333, 0.1667, 0.4265], ["N", 0.5, 0.5, 0.4265], ["N", 0.6667, 0.8333, 0.4265], ["N", 0.5, 0.0, 0.4265], ["N", 0.6667, 0.3333, 0.4265], ["N", 0.8333, 0.6667, 0.4265], ["N", 0.8333, 0.1667, 0.4265], ["Ga", 0.0, 0.5, 0.384], ["Ga", 0.1667, 0.8333, 0.384], ["Ga", 0.0, 0.0, 0.384], ["Ga", 0.1667, 0.3333, 0.384], ["Ga", 0.3333, 0.6667, 0.384], ["Ga", 0.3333, 0.1667, 0.384], ["Ga", 0.5, 0.5, 0.384], ["Ga", 0.6667, 0.8333, 0.384], ["Ga", 0.5, 0.0, 0.384], ["Ga", 0.6667, 0.3333, 0.384], ["Ga", 0.8333, 0.6667, 0.384], ["Ga", 0.8333, 0.1667, 0.384], ["N", 0.1667, 0.6667, 0.3701], ["N", 0.3333, 1.0, 0.3701], ["N", 0.1667, 0.1667, 0.3701], ["N", 0.3333, 0.5, 0.3701], ["N", 0.5, 0.8333, 0.3701], ["N", 0.5, 0.3333, 0.3701], ["N", 0.6667, 0.6667, 0.3701], ["N", 0.8333, 1.0, 0.3701], ["N", 0.6667, 0.1667, 0.3701], ["N", 0.8333, 0.5, 0.3701], ["N", 0.0, 0.8333, 0.3701], ["N", 1.0, 0.3333, 0.3701], ["H", 0.3333, 1.0, 0.3479], ["H", 0.1667, 0.1667, 0.3479], ["H", 0.3333, 0.5, 0.3479], ["H", 0.5, 0.8333, 0.3479], ["H", 0.6667, 0.6667, 0.3479], ["H", 0.6667, 0.1667, 0.3479], ["H", 0.8333, 0.5, 0.3479], ["H", 0.0, 0.8333, 0.3479], ["H", 1.0, 0.3333, 0.3479], ["Ga", 0.0014, 0.4975, 0.0015], ["Ga", 0.1689, 0.8302, 0.0012], ["Ga", 0.0021, 0.995, 0.0016], ["Ga", 0.1672, 0.3257, 0.9998], ["Ga", 0.3358, 0.6647, 0.9995], ["Ga", 0.3332, 0.1605, 0.001], ["Ga", 0.5041, 0.4938, 0.9977], ["Ga", 0.6696, 0.8285, 0.0009], ["Ga", 0.4964, 0.9913, 0.001], ["Ga", 0.6657, 0.3307, 0.9994], ["Ga", 0.8356, 0.6633, 0.0017], ["Ga", 0.8366, 0.1621, 0.999], ["N", 0.1701, 0.6643, 0.0144], ["N", 0.333, 0.996, 0.0155], ["N", 0.1672, 0.1619, 0.0148], ["N", 0.3356, 0.4953, 0.0121], ["N", 0.5035, 0.8274, 0.0145], ["N", 0.4984, 0.328, 0.0139], ["N", 0.6663, 0.6594, 0.014], ["N", 0.8355, 0.9971, 0.0143], ["N", 0.6679, 0.1623, 0.0118], ["N", 0.8325, 0.495, 0.0146], ["N", 0.0015, 0.8297, 0.0151], ["N", 0.0016, 0.3299, 0.0135], ["Ga", 0.1676, 0.6668, 0.0566], ["Ga", 0.3331, 0.9997, 0.0571], ["Ga", 0.167, 0.1663, 0.0568], ["Ga", 0.3342, 0.4995, 0.0554], ["Ga", 0.5004, 0.8322, 0.0566], ["Ga", 0.4998, 0.3331, 0.0562], ["Ga", 0.666, 0.6652, 0.0563], ["Ga", 0.8336, 0.9998, 0.0565], ["Ga", 0.667, 0.1663, 0.0556], ["Ga", 0.8329, 0.4993, 0.0567], ["Ga", 0.0004, 0.8331, 0.057], ["Ga", 0.0004, 0.3327, 0.0562], ["N", 0.0, 0.5, 0.0704], ["N", 0.1667, 0.8333, 0.0704], ["N", 0.0, 0.0, 0.0704], ["N", 0.1667, 0.3333, 0.0704], ["N", 0.3333, 0.6667, 0.0704], ["N", 0.3333, 0.1667, 0.0704], ["N", 0.5, 0.5, 0.0704], ["N", 0.6667, 0.8333, 0.0704], ["N", 0.5, 0.0, 0.0704], ["N", 0.6667, 0.3333, 0.0704], ["N", 0.8333, 0.6667, 0.0704], ["N", 0.8333, 0.1667, 0.0704], ["Ga", 0.0, 0.5, 0.1129], ["Ga", 0.1667, 0.8333, 0.1129], ["Ga", 0.0, 0.0, 0.1129], ["Ga", 0.1667, 0.3333, 0.1129], ["Ga", 0.3333, 0.6667, 0.1129], ["Ga", 0.3333, 0.1667, 0.1129], ["Ga", 0.5, 0.5, 0.1129], ["Ga", 0.6667, 0.8333, 0.1129], ["Ga", 0.5, 0.0, 0.1129], ["Ga", 0.6667, 0.3333, 0.1129], ["Ga", 0.8333, 0.6667, 0.1129], ["Ga", 0.8333, 0.1667, 0.1129], ["N", 0.1667, 0.6667, 0.1268], ["N", 0.3333, 1.0, 0.1268], ["N", 0.1667, 0.1667, 0.1268], ["N", 0.3333, 0.5, 0.1268], ["N", 0.5, 0.8333, 0.1268], ["N", 0.5, 0.3333, 0.1268], ["N", 0.6667, 0.6667, 0.1268], ["N", 0.8333, 1.0, 0.1268], ["N", 0.6667, 0.1667, 0.1268], ["N", 0.8333, 0.5, 0.1268], ["N", 0.0, 0.8333, 0.1268], ["N", 1.0, 0.3333, 0.1268], ["Ga", 0.1667, 0.6667, 0.1693], ["Ga", 0.3333, 1.0, 0.1693], ["Ga", 0.1667, 0.1667, 0.1693], ["Ga", 0.3333, 0.5, 0.1693], ["Ga", 0.5, 0.8333, 0.1693], ["Ga", 0.5, 0.3333, 0.1693], ["Ga", 0.6667, 0.6667, 0.1693], ["Ga", 0.8333, 1.0, 0.1693], ["Ga", 0.6667, 0.1667, 0.1693], ["Ga", 0.8333, 0.5, 0.1693], ["Ga", 0.0, 0.8333, 0.1693], ["Ga", 1.0, 0.3333, 0.1693], ["N", 0.0, 0.5, 0.1832], ["N", 0.1667, 0.8333, 0.1832], ["N", 0.0, 0.0, 0.1832], ["N", 0.1667, 0.3333, 0.1832], ["N", 0.3333, 0.6667, 0.1832], ["N", 0.3333, 0.1667, 0.1832], ["N", 0.5, 0.5, 0.1832], ["N", 0.6667, 0.8333, 0.1832], ["N", 0.5, 0.0, 0.1832], ["N", 0.6667, 0.3333, 0.1832], ["N", 0.8333, 0.6667, 0.1832], ["N", 0.8333, 0.1667, 0.1832], ["Ga", 0.0, 0.5, 0.2258], ["Ga", 0.1667, 0.8333, 0.2258], ["Ga", 0.0, 0.0, 0.2258], ["Ga", 0.1667, 0.3333, 0.2258], ["Ga", 0.3333, 0.6667, 0.2258], ["Ga", 0.3333, 0.1667, 0.2258], ["Ga", 0.5, 0.5, 0.2258], ["Ga", 0.6667, 0.8333, 0.2258], ["Ga", 0.5, 0.0, 0.2258], ["Ga", 0.6667, 0.3333, 0.2258], ["Ga", 0.8333, 0.6667, 0.2258], ["Ga", 0.8333, 0.1667, 0.2258], ["N", 0.1667, 0.6667, 0.2397], ["N", 0.3333, 1.0, 0.2397], ["N", 0.1667, 0.1667, 0.2397], ["N", 0.3333, 0.5, 0.2397], ["N", 0.5, 0.8333, 0.2397], ["N", 0.5, 0.3333, 0.2397], ["N", 0.6667, 0.6667, 0.2397], ["N", 0.8333, 1.0, 0.2397], ["N", 0.6667, 0.1667, 0.2397], ["N", 0.8333, 0.5, 0.2397], ["N", 0.0, 0.8333, 0.2397], ["N", 1.0, 0.3333, 0.2397], ["H", 0.3333, 1.0, 0.2619], ["H", 0.1667, 0.1667, 0.2619], ["H", 0.3333, 0.5, 0.2619], ["H", 0.5, 0.8333, 0.2619], ["H", 0.6667, 0.6667, 0.2619], ["H", 0.6667, 0.1667, 0.2619], ["H", 0.8333, 0.5, 0.2619], ["H", 0.0, 0.8333, 0.2619], ["H", 1.0, 0.3333, 0.2619], ["O", 0.1238, 0.6026, 0.7612], ["Ta", 0.9095, 0.5155, 0.84], ["Ta", 0.0053, 0.1458, 0.9362], ["O", 0.3112, 0.1234, 0.9616], ["O", 0.6227, 0.7784, 0.7271], ["O", 0.6779, 0.8702, 0.6504], ["O", 0.8341, 0.4387, 0.798], ["O", 0.6691, 0.6735, 0.7735], ["Ta", 0.8122, 0.256, 0.7969], ["O", 0.6987, 0.8225, 0.9618], ["O", 0.1783, 0.1476, 0.752], ["O", 0.1434, 0.8184, 0.9608], ["O", 0.8821, 0.8728, 0.6954], ["O", 0.9924, 0.2379, 0.7928], ["Ta", 0.1917, 0.9907, 0.9356], ["Ta", 0.6246, 0.4347, 0.9279], ["O", 0.019, 0.708, 0.8482], ["Ta", 0.1798, 0.5449, 0.6736], ["O", 0.5538, 0.9568, 0.9183], ["O", 0.3599, 0.0824, 0.7894], ["O", 0.1907, 0.3676, 0.6469], ["Ta", 0.1174, 0.233, 0.8217], ["O", 0.6297, 0.1283, 0.8045], ["O", 0.519, 0.008, 0.8604], ["Ta", 0.051, 0.6703, 0.7316], ["O", 0.0246, 0.4994, 0.6505], ["O", 0.3861, 0.6148, 0.7827], ["O", 0.4312, 0.9291, 0.965], ["O", 0.3566, 0.8393, 0.815], ["O", 0.1604, 0.3854, 0.8499], ["La", 0.7194, 0.4002, 0.7412], ["O", 0.9976, 0.1334, 0.8549], ["Ta", 0.103, 0.9455, 0.6781], ["O", 0.0907, 0.0441, 0.811], ["O", 0.9207, 0.4925, 0.7185], ["O", 0.4021, 0.827, 0.7572], ["O", 0.0035, 0.4861, 0.8743], ["La", 0.493, 0.4194, 0.8526], ["O", 0.8753, 0.1606, 0.6472], ["O", 0.4654, 0.4029, 0.903], ["O", 0.744, 0.4919, 0.8509], ["O", 0.875, 0.6631, 0.7465], ["Ta", 0.6339, 0.5138, 0.6694], ["Ta", 0.6094, 0.1063, 0.8942], ["O", 0.3294, 0.6571, 0.959], ["Ta", 0.836, 0.0042, 0.6699], ["O", 0.3118, 0.1935, 0.648], ["Ta", 0.6925, 0.7557, 0.8108], ["Ta", 0.2595, 0.682, 0.7906], ["O", 0.1487, 0.1017, 0.9114], ["O", 0.815, 0.2508, 0.7561], ["O", 0.6843, 0.5759, 0.7075], ["O", 0.8562, 0.683, 0.9613], ["Ta", 0.8005, 0.7757, 0.7317], ["O", 0.9866, 0.983, 0.6478], ["Ta", 0.2602, 0.3, 0.6772], ["La", 0.9806, 0.1743, 0.739], ["O", 0.3062, 0.9459, 0.9122], ["Ta", 0.8124, 0.8041, 0.9347], ["O", 0.1495, 0.8675, 0.6478], ["Ta", 0.4336, 0.0571, 0.8265], ["La", 0.2428, 0.7395, 0.8633], ["O", 0.0729, 0.3049, 0.909], ["Ta", 0.3601, 0.8112, 0.9324], ["O", 0.1308, 0.8482, 0.7605], ["O", 0.0556, 0.7996, 0.7031], ["O", 0.872, 0.9764, 0.9134], ["O", 0.8217, 0.5139, 0.916], ["O", 0.4937, 0.0597, 0.6502], ["O", 0.1086, 0.1366, 0.6916], ["O", 0.2162, 0.4211, 0.6996], ["O", 0.8526, 0.8238, 0.8312], ["O", 0.0135, 0.9919, 0.9603], ["O", 0.512, 0.4848, 0.9572], ["Ta", 0.5309, 0.7736, 0.7618], ["O", 0.4962, 0.5279, 0.6487], ["O", 0.3226, 0.6643, 0.6497], ["O", 0.5075, 0.2342, 0.8393], ["O", 0.646, 0.8858, 0.7929], ["O", 0.8804, 0.307, 0.8373], ["O", 0.8969, 0.9353, 0.7535], ["O", 0.8001, 0.1803, 0.8886], ["O", 0.873, 0.1531, 0.9595], ["Ta", 0.9885, 0.6384, 0.9356], ["O", 0.2624, 0.9716, 0.848], ["O", 0.8129, 0.0737, 0.7045], ["O", 0.9981, 0.8189, 0.9161], ["O", 0.2909, 0.0445, 0.6937], ["O", 0.79, 0.6375, 0.6485], ["O", 0.1626, 0.291, 0.9599], ["O", 0.4426, 0.3443, 0.6912], ["O", 0.6234, 0.3468, 0.6519], ["O", 0.5927, 0.2218, 0.7072], ["O", 0.3838, 0.701, 0.9025], ["La", 0.3313, 0.4825, 0.9274], ["O", 0.9959, 0.517, 0.9623], ["O", 0.5536, 0.6386, 0.8346], ["Ta", 0.1781, 0.0205, 0.7769], ["Ta", 0.4685, 0.1715, 0.6775], ["O", 0.1845, 0.6609, 0.7028], ["O", 0.6886, 0.6482, 0.9143], ["O", 0.6518, 0.3501, 0.9604], ["O", 0.3043, 0.31, 0.8169], ["La", 0.0327, 0.9286, 0.8639], ["Ta", 0.9898, 0.3058, 0.8725], ["O", 0.1543, 0.6833, 0.9152], ["O", 0.5883, 0.2568, 0.9064], ["O", 0.1347, 0.5833, 0.8202]]}, "structure_after_r2scan": {"lattice_angstrom": [[9.567, 5.524, 0.0], [-9.567, 5.524, 0.0], [0.0, 0.0, 46.013]], "sites_fractional": [["Ga", 0.0013, 0.4983, 0.6097], ["Ga", 0.1631, 0.8351, 0.6097], ["Ga", 0.9974, 0.9972, 0.6086], ["Ga", 0.1649, 0.3322, 0.6074], ["Ga", 0.3336, 0.6693, 0.6081], ["Ga", 0.3301, 0.1676, 0.6082], ["Ga", 0.495, 0.5012, 0.6085], ["Ga", 0.6647, 0.8339, 0.6107], ["Ga", 0.4986, 0.0034, 0.6111], ["Ga", 0.6632, 0.3319, 0.6106], ["Ga", 0.8291, 0.6644, 0.6094], ["Ga", 0.836, 0.1651, 0.6098], ["N", 0.1653, 0.6695, 0.596], ["N", 0.3314, 0.0006, 0.5959], ["N", 0.1626, 0.1644, 0.5949], ["N", 0.3313, 0.5013, 0.5945], ["N", 0.5004, 0.838, 0.5966], ["N", 0.4994, 0.335, 0.5955], ["N", 0.6632, 0.6674, 0.5958], ["N", 0.8311, 0.9968, 0.5951], ["N", 0.6684, 0.1685, 0.597], ["N", 0.8324, 0.4972, 0.5969], ["N", 0.9946, 0.8295, 0.5953], ["N", 0.9987, 0.3321, 0.595], ["Ga", 0.1663, 0.6672, 0.5535], ["Ga", 0.3332, 0.9997, 0.5535], ["Ga", 0.1659, 0.1661, 0.5528], ["Ga", 0.3334, 0.5003, 0.5526], ["Ga", 0.5009, 0.8348, 0.5538], ["Ga", 0.5004, 0.3338, 0.5532], ["Ga", 0.6665, 0.6675, 0.5535], ["Ga", 0.8329, 0.9994, 0.5533], ["Ga", 0.6671, 0.167, 0.5541], ["Ga", 0.8332, 0.4993, 0.5539], ["Ga", 0.9992, 0.8327, 0.5532], ["Ga", 0.9994, 0.3329, 0.553], ["N", 0.0, 0.5, 0.5394], ["N", 0.1667, 0.8333, 0.5394], ["N", 0.0, 0.0, 0.5394], ["N", 0.1667, 0.3333, 0.5394], ["N", 0.3333, 0.6667, 0.5394], ["N", 0.3333, 0.1667, 0.5394], ["N", 0.5, 0.5, 0.5394], ["N", 0.6667, 0.8333, 0.5394], ["N", 0.5, 0.0, 0.5394], ["N", 0.6667, 0.3333, 0.5394], ["N", 0.8333, 0.6667, 0.5394], ["N", 0.8333, 0.1667, 0.5394], ["Ga", 0.0, 0.5, 0.4969], ["Ga", 0.1667, 0.8333, 0.4969], ["Ga", 0.0, 0.0, 0.4969], ["Ga", 0.1667, 0.3333, 0.4969], ["Ga", 0.3333, 0.6667, 0.4969], ["Ga", 0.3333, 0.1667, 0.4969], ["Ga", 0.5, 0.5, 0.4969], ["Ga", 0.6667, 0.8333, 0.4969], ["Ga", 0.5, 0.0, 0.4969], ["Ga", 0.6667, 0.3333, 0.4969], ["Ga", 0.8333, 0.6667, 0.4969], ["Ga", 0.8333, 0.1667, 0.4969], ["N", 0.1667, 0.6667, 0.483], ["N", 0.3333, 1.0, 0.483], ["N", 0.1667, 0.1667, 0.483], ["N", 0.3333, 0.5, 0.483], ["N", 0.5, 0.8333, 0.483], ["N", 0.5, 0.3333, 0.483], ["N", 0.6667, 0.6667, 0.483], ["N", 0.8333, 1.0, 0.483], ["N", 0.6667, 0.1667, 0.483], ["N", 0.8333, 0.5, 0.483], ["N", 0.0, 0.8333, 0.483], ["N", 1.0, 0.3333, 0.483], ["Ga", 0.1667, 0.6667, 0.4404], ["Ga", 0.3333, 1.0, 0.4404], ["Ga", 0.1667, 0.1667, 0.4404], ["Ga", 0.3333, 0.5, 0.4404], ["Ga", 0.5, 0.8333, 0.4404], ["Ga", 0.5, 0.3333, 0.4404], ["Ga", 0.6667, 0.6667, 0.4404], ["Ga", 0.8333, 1.0, 0.4404], ["Ga", 0.6667, 0.1667, 0.4404], ["Ga", 0.8333, 0.5, 0.4404], ["Ga", 0.0, 0.8333, 0.4404], ["Ga", 1.0, 0.3333, 0.4404], ["N", 0.0, 0.5, 0.4265], ["N", 0.1667, 0.8333, 0.4265], ["N", 0.0, 0.0, 0.4265], ["N", 0.1667, 0.3333, 0.4265], ["N", 0.3333, 0.6667, 0.4265], ["N", 0.3333, 0.1667, 0.4265], ["N", 0.5, 0.5, 0.4265], ["N", 0.6667, 0.8333, 0.4265], ["N", 0.5, 0.0, 0.4265], ["N", 0.6667, 0.3333, 0.4265], ["N", 0.8333, 0.6667, 0.4265], ["N", 0.8333, 0.1667, 0.4265], ["Ga", 0.0, 0.5, 0.384], ["Ga", 0.1667, 0.8333, 0.384], ["Ga", 0.0, 0.0, 0.384], ["Ga", 0.1667, 0.3333, 0.384], ["Ga", 0.3333, 0.6667, 0.384], ["Ga", 0.3333, 0.1667, 0.384], ["Ga", 0.5, 0.5, 0.384], ["Ga", 0.6667, 0.8333, 0.384], ["Ga", 0.5, 0.0, 0.384], ["Ga", 0.6667, 0.3333, 0.384], ["Ga", 0.8333, 0.6667, 0.384], ["Ga", 0.8333, 0.1667, 0.384], ["N", 0.1667, 0.6667, 0.3701], ["N", 0.3333, 1.0, 0.3701], ["N", 0.1667, 0.1667, 0.3701], ["N", 0.3333, 0.5, 0.3701], ["N", 0.5, 0.8333, 0.3701], ["N", 0.5, 0.3333, 0.3701], ["N", 0.6667, 0.6667, 0.3701], ["N", 0.8333, 1.0, 0.3701], ["N", 0.6667, 0.1667, 0.3701], ["N", 0.8333, 0.5, 0.3701], ["N", 0.0, 0.8333, 0.3701], ["N", 1.0, 0.3333, 0.3701], ["H", 0.3333, 1.0, 0.3479], ["H", 0.1667, 0.1667, 0.3479], ["H", 0.3333, 0.5, 0.3479], ["H", 0.5, 0.8333, 0.3479], ["H", 0.6667, 0.6667, 0.3479], ["H", 0.6667, 0.1667, 0.3479], ["H", 0.8333, 0.5, 0.3479], ["H", 0.0, 0.8333, 0.3479], ["H", 1.0, 0.3333, 0.3479], ["Ga", 0.0015, 0.5018, 0.0009], ["Ga", 0.1694, 0.8342, 0.0005], ["Ga", 0.0018, 0.9987, 0.0015], ["Ga", 0.1673, 0.3297, 0.9996], ["Ga", 0.336, 0.6689, 0.9988], ["Ga", 0.3326, 0.1632, 0.001], ["Ga", 0.5029, 0.4966, 0.9976], ["Ga", 0.6694, 0.8318, 0.0013], ["Ga", 0.4966, 0.995, 0.0008], ["Ga", 0.6664, 0.3357, 0.9998], ["Ga", 0.8361, 0.6667, 0.0013], ["Ga", 0.8363, 0.1655, 0.9994], ["N", 0.1705, 0.6681, 0.014], ["N", 0.333, 0.9989, 0.0154], ["N", 0.1671, 0.1657, 0.0147], ["N", 0.3356, 0.4995, 0.0119], ["N", 0.503, 0.8307, 0.0144], ["N", 0.4978, 0.3309, 0.0139], ["N", 0.6665, 0.662, 0.0138], ["N", 0.8357, 0.0005, 0.0146], ["N", 0.6677, 0.1661, 0.0119], ["N", 0.8341, 0.4995, 0.0147], ["N", 0.0025, 0.8335, 0.0148], ["N", 0.002, 0.3344, 0.0133], ["Ga", 0.1677, 0.6673, 0.0562], ["Ga", 0.3329, 0.9998, 0.0569], ["Ga", 0.1669, 0.1668, 0.0566], ["Ga", 0.3341, 0.5002, 0.0552], ["Ga", 0.5, 0.8325, 0.0564], ["Ga", 0.4995, 0.3334, 0.0561], ["Ga", 0.6662, 0.6653, 0.0562], ["Ga", 0.8337, 0.0002, 0.0566], ["Ga", 0.6669, 0.1668, 0.0556], ["Ga", 0.8334, 0.5, 0.0566], ["Ga", 0.0007, 0.8335, 0.0568], ["Ga", 0.0006, 0.3336, 0.056], ["N", 0.0, 0.5, 0.0704], ["N", 0.1667, 0.8333, 0.0704], ["N", 0.0, 0.0, 0.0704], ["N", 0.1667, 0.3333, 0.0704], ["N", 0.3333, 0.6667, 0.0704], ["N", 0.3333, 0.1667, 0.0704], ["N", 0.5, 0.5, 0.0704], ["N", 0.6667, 0.8333, 0.0704], ["N", 0.5, 0.0, 0.0704], ["N", 0.6667, 0.3333, 0.0704], ["N", 0.8333, 0.6667, 0.0704], ["N", 0.8333, 0.1667, 0.0704], ["Ga", 0.0, 0.5, 0.1129], ["Ga", 0.1667, 0.8333, 0.1129], ["Ga", 0.0, 0.0, 0.1129], ["Ga", 0.1667, 0.3333, 0.1129], ["Ga", 0.3333, 0.6667, 0.1129], ["Ga", 0.3333, 0.1667, 0.1129], ["Ga", 0.5, 0.5, 0.1129], ["Ga", 0.6667, 0.8333, 0.1129], ["Ga", 0.5, 0.0, 0.1129], ["Ga", 0.6667, 0.3333, 0.1129], ["Ga", 0.8333, 0.6667, 0.1129], ["Ga", 0.8333, 0.1667, 0.1129], ["N", 0.1667, 0.6667, 0.1268], ["N", 0.3333, 1.0, 0.1268], ["N", 0.1667, 0.1667, 0.1268], ["N", 0.3333, 0.5, 0.1268], ["N", 0.5, 0.8333, 0.1268], ["N", 0.5, 0.3333, 0.1268], ["N", 0.6667, 0.6667, 0.1268], ["N", 0.8333, 1.0, 0.1268], ["N", 0.6667, 0.1667, 0.1268], ["N", 0.8333, 0.5, 0.1268], ["N", 0.0, 0.8333, 0.1268], ["N", 1.0, 0.3333, 0.1268], ["Ga", 0.1667, 0.6667, 0.1693], ["Ga", 0.3333, 1.0, 0.1693], ["Ga", 0.1667, 0.1667, 0.1693], ["Ga", 0.3333, 0.5, 0.1693], ["Ga", 0.5, 0.8333, 0.1693], ["Ga", 0.5, 0.3333, 0.1693], ["Ga", 0.6667, 0.6667, 0.1693], ["Ga", 0.8333, 1.0, 0.1693], ["Ga", 0.6667, 0.1667, 0.1693], ["Ga", 0.8333, 0.5, 0.1693], ["Ga", 0.0, 0.8333, 0.1693], ["Ga", 1.0, 0.3333, 0.1693], ["N", 0.0, 0.5, 0.1832], ["N", 0.1667, 0.8333, 0.1832], ["N", 0.0, 0.0, 0.1832], ["N", 0.1667, 0.3333, 0.1832], ["N", 0.3333, 0.6667, 0.1832], ["N", 0.3333, 0.1667, 0.1832], ["N", 0.5, 0.5, 0.1832], ["N", 0.6667, 0.8333, 0.1832], ["N", 0.5, 0.0, 0.1832], ["N", 0.6667, 0.3333, 0.1832], ["N", 0.8333, 0.6667, 0.1832], ["N", 0.8333, 0.1667, 0.1832], ["Ga", 0.0, 0.5, 0.2258], ["Ga", 0.1667, 0.8333, 0.2258], ["Ga", 0.0, 0.0, 0.2258], ["Ga", 0.1667, 0.3333, 0.2258], ["Ga", 0.3333, 0.6667, 0.2258], ["Ga", 0.3333, 0.1667, 0.2258], ["Ga", 0.5, 0.5, 0.2258], ["Ga", 0.6667, 0.8333, 0.2258], ["Ga", 0.5, 0.0, 0.2258], ["Ga", 0.6667, 0.3333, 0.2258], ["Ga", 0.8333, 0.6667, 0.2258], ["Ga", 0.8333, 0.1667, 0.2258], ["N", 0.1667, 0.6667, 0.2397], ["N", 0.3333, 1.0, 0.2397], ["N", 0.1667, 0.1667, 0.2397], ["N", 0.3333, 0.5, 0.2397], ["N", 0.5, 0.8333, 0.2397], ["N", 0.5, 0.3333, 0.2397], ["N", 0.6667, 0.6667, 0.2397], ["N", 0.8333, 1.0, 0.2397], ["N", 0.6667, 0.1667, 0.2397], ["N", 0.8333, 0.5, 0.2397], ["N", 0.0, 0.8333, 0.2397], ["N", 1.0, 0.3333, 0.2397], ["H", 0.3333, 1.0, 0.2619], ["H", 0.1667, 0.1667, 0.2619], ["H", 0.3333, 0.5, 0.2619], ["H", 0.5, 0.8333, 0.2619], ["H", 0.6667, 0.6667, 0.2619], ["H", 0.6667, 0.1667, 0.2619], ["H", 0.8333, 0.5, 0.2619], ["H", 0.0, 0.8333, 0.2619], ["H", 1.0, 0.3333, 0.2619], ["O", 0.098, 0.5938, 0.756], ["Ta", 0.9195, 0.5289, 0.8367], ["Ta", 0.0044, 0.1557, 0.9363], ["O", 0.3087, 0.1283, 0.9617], ["O", 0.6061, 0.7543, 0.7277], ["O", 0.6763, 0.8479, 0.651], ["O", 0.8226, 0.427, 0.7931], ["O", 0.6792, 0.6397, 0.7715], ["Ta", 0.8207, 0.2561, 0.795], ["O", 0.6988, 0.8312, 0.9623], ["O", 0.1787, 0.1227, 0.7603], ["O", 0.1491, 0.8282, 0.9598], ["O", 0.8894, 0.8597, 0.6967], ["O", 0.0033, 0.2474, 0.7925], ["Ta", 0.19, 0.0012, 0.9346], ["Ta", 0.626, 0.4469, 0.9284], ["O", 0.0194, 0.7159, 0.851], ["Ta", 0.1921, 0.5251, 0.6695], ["O", 0.5456, 0.9763, 0.9164], ["O", 0.4117, 0.1284, 0.7921], ["O", 0.1878, 0.3489, 0.6473], ["Ta", 0.1208, 0.25, 0.824], ["O", 0.6433, 0.1164, 0.8066], ["O", 0.4794, 0.9553, 0.8619], ["Ta", 0.0253, 0.6233, 0.7223], ["O", 0.0326, 0.4855, 0.6485], ["O", 0.3464, 0.6251, 0.7752], ["O", 0.4334, 0.9372, 0.9646], ["O", 0.3698, 0.8361, 0.8136], ["O", 0.1592, 0.4006, 0.8504], ["La", 0.704, 0.3767, 0.7411], ["O", 0.9902, 0.1493, 0.8561], ["Ta", 0.1053, 0.9368, 0.6799], ["O", 0.0803, 0.053, 0.8162], ["O", 0.8829, 0.4563, 0.7088], ["O", 0.3989, 0.8602, 0.7533], ["O", 0.9988, 0.495, 0.8726], ["La", 0.5031, 0.3981, 0.8524], ["O", 0.8595, 0.1419, 0.6483], ["O", 0.4712, 0.4218, 0.9013], ["O", 0.7455, 0.4988, 0.844], ["O", 0.8819, 0.6508, 0.7422], ["Ta", 0.6351, 0.4986, 0.6694], ["Ta", 0.5842, 0.117, 0.8899], ["O", 0.3321, 0.6674, 0.9582], ["Ta", 0.8328, 0.9874, 0.6703], ["O", 0.3198, 0.184, 0.6478], ["Ta", 0.6801, 0.7283, 0.8065], ["Ta", 0.2314, 0.7227, 0.7844], ["O", 0.1493, 0.1187, 0.912], ["O", 0.8153, 0.2351, 0.7547], ["O", 0.6761, 0.5622, 0.7073], ["O", 0.861, 0.6947, 0.9612], ["Ta", 0.7844, 0.7521, 0.733], ["O", 0.9926, 0.9856, 0.6492], ["Ta", 0.2756, 0.2907, 0.6776], ["La", 0.9841, 0.1427, 0.7417], ["O", 0.3065, 0.9635, 0.9106], ["Ta", 0.8148, 0.8176, 0.9352], ["O", 0.1395, 0.8518, 0.6488], ["Ta", 0.4534, 0.0392, 0.8262], ["La", 0.2496, 0.7277, 0.8621], ["O", 0.0557, 0.3125, 0.9093], ["Ta", 0.3616, 0.825, 0.9315], ["O", 0.1635, 0.8547, 0.7797], ["O", 0.0808, 0.8032, 0.7066], ["O", 0.8697, 0.9875, 0.9135], ["O", 0.8222, 0.525, 0.9154], ["O", 0.4973, 0.0399, 0.6499], ["O", 0.1262, 0.1325, 0.6946], ["O", 0.2521, 0.4266, 0.698], ["O", 0.8332, 0.8163, 0.83], ["O", 0.0101, 0.9988, 0.9603], ["O", 0.5052, 0.489, 0.957], ["Ta", 0.5007, 0.7743, 0.7582], ["O", 0.4889, 0.5021, 0.6495], ["O", 0.3346, 0.6589, 0.648], ["O", 0.5332, 0.1949, 0.8532], ["O", 0.622, 0.8521, 0.7906], ["O", 0.8937, 0.3277, 0.8343], ["O", 0.8737, 0.9102, 0.7554], ["O", 0.7773, 0.1926, 0.8844], ["O", 0.8723, 0.1599, 0.9602], ["Ta", 0.9898, 0.6492, 0.9347], ["O", 0.2613, 0.9843, 0.8357], ["O", 0.8182, 0.0544, 0.7057], ["O", 0.9991, 0.8313, 0.9162], ["O", 0.298, 0.0336, 0.6928], ["O", 0.7887, 0.6275, 0.6485], ["O", 0.1623, 0.3009, 0.9596], ["O", 0.4548, 0.3263, 0.6921], ["O", 0.6283, 0.3325, 0.6519], ["O", 0.592, 0.1921, 0.7078], ["O", 0.3836, 0.7084, 0.9024], ["La", 0.3321, 0.4922, 0.9264], ["O", 0.9973, 0.5294, 0.9618], ["O", 0.54, 0.602, 0.829], ["Ta", 0.2137, 0.0396, 0.7907], ["Ta", 0.4762, 0.1538, 0.6772], ["O", 0.1762, 0.6292, 0.699], ["O", 0.6907, 0.6599, 0.9155], ["O", 0.6626, 0.3737, 0.9616], ["O", 0.3037, 0.295, 0.8195], ["La", 0.015, 0.923, 0.8618], ["Ta", 0.9721, 0.3074, 0.8727], ["O", 0.1562, 0.6961, 0.9139], ["O", 0.5809, 0.2663, 0.9095], ["O", 0.1132, 0.607, 0.8144]]}, "definitions": "The barrier for holes is the channel's valence edge less the insulator's, and that for electrons is the insulator's conduction edge less the channel's. By our own rule, the glass's valence edge passes over one filled level for every 20 anions, which in oxides usually puts it 0.2 to 0.7 eV under the highest, and with nitrogen can put it further. Its conduction edge passes over up to as many empty levels that are spread over fewer than ten atoms.", "run_times": ["r²SCAN and HSE06 on the channel's crystal (4 atoms): 11 s on 16 vCPUs (Intel Xeon).", "melt, quench and vibrations of the glass with PET-MAD, 6 runs (99 atoms): 1,501 to 2,446 s each on 4 vCPUs (AMD EPYC).", "r²SCAN relaxation of the glass in the DFT code, 6 runs (99 atoms): 170 to 598 s each on 16 vCPUs (AMD EPYC, Intel Xeon).", "levels of the glass in the DFT code, once with HSE06 and twice with dielectric-dependent PBE0, 6 runs (99 atoms): 294 to 474 s each on 16 vCPUs (AMD EPYC, Intel Xeon).", "melt and quench of the insulator on the channel with PET-MAD, 10 runs (276 atoms): 881 to 4,053 s each on 16 vCPUs (AMD EPYC, Intel Xeon).", "r²SCAN relaxation of the stack in the DFT code, 10 runs (366 atoms): 393 to 1,112 s each on 16 vCPUs (AMD EPYC, Intel Xeon)."]}